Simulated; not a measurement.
{"formula": "Sc2Hf2Al", "space_group": "Cmcm", "property": "electric field gradients and quadrupole couplings", "method": {"name": "r²SCAN", "program": "dft", "known_error": "In our tests on 74 crystals, none a known magnet or with a U, 83 quadrupole couplings lay typically 10% from the measured ones, but small ones can be far off, and in four salts with nearly degenerate d orbitals Fe's Mössbauer splittings were mostly 1.6 to 3 times too large."}, "notes": ["The gradients are for atoms at rest. Vzz is the tensor's principal value of largest size. A coupling is the size of eQVzz/h, for the isotope's tabulated quadrupole moment Q (Stone, IAEA, INDC(NDS)-0833, 2021). A site's number counts its element's sites in the structure's order.", "Spin–orbit coupling is left out, which can move the gradients at and beside Hf. In our tests it moved some heavy elements' by next to nothing, and Bi's in Bi₂Se₃ by over half.", "The gradients are those of the magnetic state, whose order, uneven filling of the orbitals or slight distortion can give a site a gradient or an asymmetry that the structure's symmetry forbids. Where it makes a site's atoms differ, the largest is given. An NQR line leaves out the hyperfine field of that order, which would split it."], "caution": "The crystal's structure or ground state is in some doubt; see the notes after the results.", "values": {"sites": {"Sc1": {"Vzz_1e21_V_per_m2": -0.8, "asymmetry": 0.55, "isotope": "45Sc", "quadrupole_coupling_size_MHz": 4.28, "highest_NQR_line_MHz": 0.889}, "Sc2": {"Vzz_1e21_V_per_m2": -1.41, "asymmetry": 0.14, "isotope": "45Sc", "quadrupole_coupling_size_MHz": 7.5, "highest_NQR_line_MHz": 1.6}, "Hf1": {"Vzz_1e21_V_per_m2": 4.36, "asymmetry": 0.27, "isotope": "177Hf", "quadrupole_coupling_size_MHz": 355, "highest_NQR_line_MHz": 75.5}, "Hf2": {"Vzz_1e21_V_per_m2": -4.26, "asymmetry": 0.26, "isotope": "177Hf", "quadrupole_coupling_size_MHz": 347, "highest_NQR_line_MHz": 73.8}, "Al": {"Vzz_1e21_V_per_m2": 0.69, "asymmetry": 0.21, "Vzz_axis": "along b", "isotope": "27Al", "quadrupole_coupling_size_MHz": 2.45, "highest_NQR_line_MHz": 0.729}}}, "structure": {"cell": {"a": 4.334, "b": 22.735, "c": 4.346}, "sites": [["Sc", "4c", 0, 0.0544, 0.25], ["Sc", "4c", 0, 0.4433, 0.25], ["Hf", "4c", 0, 0.2504, 0.25], ["Hf", "4c", 0, 0.8452, 0.25], ["Al", "4c", 0, 0.6537, 0.25]], "relaxed_in": "r²SCAN", "starting_structure": "a calculated one from the Alexandria database"}, "ground_state": {"method": "r²SCAN", "program": "dft", "energy_above_hull_meV_per_atom": 72, "magnetic_order": "antiferromagnetic"}, "notes_on_the_results": {"notes": ["By Löwdin's projections, Al's p orbital along the axis of Vzz holds 0.87 electrons, and the two across it 0.89 each on average. These counts move charge from anions to cations, so they compare only between sites with like neighbours, and to about 0.03 electron. In our tests an imbalance of under 0.2 electron followed the gradient poorly.", "At Sc1, Sc2, Hf1 and Hf2, a coarser mesh of k-points may change the gradient by up to a quarter, or by 0.04 × 10²¹ V/m² where it is small.", "The remaining notes are on the crystal's structure and ground state.", "Only some starts reach its moments, and DFT often gives such a metal moments that the real one lacks, so this one's may not be real."]}, "run_times": {"this_property": ["r²SCAN single point with electric field gradients, 2 runs (20 atoms, spin-polarised): 3.1 min (210 k-points) and 6.2 min (448 k-points) on 16 vCPUs (Intel Xeon).", "r²SCAN single point (20 atoms, 240 k-points, spin-polarised): 5.0 min on 16 vCPUs (Intel Xeon).", "Together these used 3.8 vCPU-hours."]}}